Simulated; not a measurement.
{"formula": "Rb4CaNp3O12", "space_group": "Im-3m", "property": "Bader charges", "method": {"name": "r²SCAN+U (U = 1 eV on Np), with Bader's analysis of the density", "program": "our DFT code", "known_error": "In our tests on over 100 crystals, our DFT code's and VASP's mean charges of an element differed by 0.01 e in the median, and by about 0.3 e at most, in perchlorates, where our DFT code's match a calculation with all the electrons."}, "notes": ["A Bader charge is not an oxidation state: in a salt it's usually smaller, and in an alloy it also counts how the atoms share the space.", "Our own script averages the atoms' charges, and gives any maximum of the density on a bond between two like atoms of a non-metal or metalloid to those atoms.", "The values leave out spin–orbit coupling.", "The remaining notes are on the crystal's structure and ground state.", "The ground state's moments on neptunium are the spins alone, without the orbital moments that spin–orbit coupling brings. The real moments on neptunium, and their order, may be quite different, or they may vanish.", "With spin–orbit coupling a gap in r²SCAN+U is usually too narrow, so it needn't be nearer the real one than the gap without.", "r²SCAN+U can choose the wrong magnetic order, or give one to a crystal that really has none."], "caution": "The crystal's structure or ground state is in some doubt; see the notes after the results.", "values": {"mean_charges_e": {"Rb": 0.85, "Ca": 1.64, "Np": 2.83, "O": -1.13}, "mean_basin_volumes_Å3": {"Rb": 22.4, "Ca": 12.3, "Np": 13.9, "O": 14.7}}, "structure": {"cell": {"a": 8.621}, "sites": [["Rb", "8c", 0.25, 0.25, 0.25], ["Ca", "2a", 0, 0, 0], ["Np", "6b", 0, 0.5, 0.5], ["O", "12d", 0.25, 0, 0.5], ["O", "12e", 0.2763, 0, 0]], "relaxed_in": "r²SCAN+U (U = 1 eV on Np)", "starting_structure": "a calculated one from the Alexandria database"}, "ground_state": {"method": "r²SCAN+U", "program": "our DFT code", "energy_above_hull_meV_per_atom": 0, "magnetic_order": "antiferromagnetic"}, "notes_on_the_results": {"notes": ["The remaining notes are on the crystal's structure and ground state.", "The ground state's band edges weren't searched for again with spin–orbit coupling, so its gap with that may be too wide."]}, "run_times": {"this_property": ["Our DFT code, r²SCAN+U single point with Bader charges (40 atoms, 54 k-points, spin-polarised): 67 s on 16 vCPUs (Intel Xeon)."]}}